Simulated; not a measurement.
{"step": "C–H + H′₂ → C–H′ + HH′", "site": "a dangling bond on C, backed by three Si", "place": "0.9 Å into the 4H-SiC from interface 2, the C face, (000-1), of 4H-SiC under Al₂O₃", "stack": "Al₂O₃ on 4H-SiC(0001)", "series": ["the step X–H + H′₂ → X–H′ + HH′ (X is the site's own atom), at the dangling bonds in a stack of Al₂O₃ on 4H-SiC(0001)"], "model": "The clean cell has 285 atoms and is 11.1 × 11.1 Å in the plane. It repeats 12 Å of 4H-SiC and 12 Å of amorphous Al₂O₃, with no vacuum. The cell is a periodic stack of 12 Å of 4H-SiC(0001), at its own r²SCAN lattice in the plane, and 12 Å of amorphous Al₂O₃, of about 3.1 g/cm³. The channel's two faces have 13 Si–O, 7 C–Al, 6 C–O, 2 C–H and 2 Si–H bonds. The film has just enough oxygen to close every shell. The learned potentials NEP89 and PET-MAD melted the film and cooled it over about 90 ps, with restraints that kept the faces' chosen bonds, the layers and a small dipole, and kept it from crystallising. It was chosen from several such quenches for a clean gap and a weak field in the channel, in r²SCAN. r²SCAN made and undid 12 defects in it, to let it settle, and relaxed its atoms and its period. A real interface has many local structures, and this is only one model. The disorder of so small a cell leaves a built-in field of about 0.9 V/nm in the film, in HSE06, which shifts its levels with depth.", "method": "Plane-wave PAW DFT in our DFT code, with waves that fade out about a cutoff of 510 eV and end at 561, the one k-point (¼, ¼, ¼) and 0.01 eV of Gaussian smearing. A model of springs sketched routes for this step, with its possible partners and the sides from which they meet. PET-MAD and another learned potential followed those, and proposed 2 routes. The meta-GGA r²SCAN took a single point at each one's top, and relaxed the ends of each, with all atoms free in a fixed lattice. It ran a climbing-image nudged elastic band of five inner images on 2 of them, and the one with about the lowest top is given, with a preference for the named bonds and for low ends. That path dipped under an end, so it was run again from the dip. The screened hybrid HSE06 then relaxed that route's ends and band again. The values in the double range-separated hybrid HISS are single points on HSE06's structures. The values in r²SCAN+rVV10 and the GGA RPBE are single points on r²SCAN's structures. The periodic images of each stage's fitted dipole are removed by this study's own model of layered dielectrics. Every functional's start, top and end were solved with a search for lower electronic states. This is one step at one site of one model, and another mechanism can be lower. The energies have no vibrations, tunnelling or temperature.", "known_errors": "Against 10 measured activation energies of H₂'s reaction with dangling bonds and of the H's loss, with zero-point terms, HSE06 was 0.35 eV off on average (16% of their size). That missed our marks, but beat predicting no change between like cases. The others' mean misses were: HISS 0.36 eV (17%), r²SCAN 0.39 eV (18%). At the Si and Ge of a channel, its barriers counted from H₂ in the gas were on average 0.33 eV too low (21%), and its energies to free an H atom 0.48 eV too high (18%). Some of the measured barriers count from H₂ dissolved in the oxide, which could move that first error by 0.1 eV (6%) either way. Those are all in Si, SiGe, SiC or SiO₂, and no other material's, passivant's or step's energy was checked. In 162 cases drawn at random, a wider search from another seed found a top over 0.1 eV lower in r²SCAN for 11, by up to 1.05 eV (65% of its barrier). In 124 cases, VASP's r²SCAN barrier on the same structures differed by 0.01 eV on average (0.9%).", "notes": ["In HSE06 the path passes a well of at least 0.23 eV, so it is more than one step, and only one of its tops was climbed."], "conventions": "The reaction energy is the end's less the start's. Each is this route's own local minimum, with the reactants or the products side by side, and their lowest form can lie well under it. Atoms keep their numbers in the clean stack, but for added ones and the site's own H, which follow those, and z runs across the layers. Each near atom is given in one periodic image, so a bond may cross the cell's edge. An IAO charge is an atom's charge in our DFT code's intrinsic atomic orbitals.", "bonds_in_HSE06": {"broken": ["C5–H286", "Al188–H287", "H287–H288"], "formed": ["C5–H287", "H286–H288"]}, "barrier_eV": {"HSE06": 1.51, "HISS": 1.72, "r²SCAN": 1.51, "r²SCAN+rVV10": 1.48, "RPBE": 1.3}, "reverse_barrier_eV": {"HSE06": 1.51, "HISS": 1.74, "r²SCAN": 1.51, "r²SCAN+rVV10": 1.48, "RPBE": 1.3}, "reaction_energy_eV": {"HSE06": -0.01, "HISS": -0.01, "r²SCAN": -0.01, "r²SCAN+rVV10": -0.01, "RPBE": 0.0}, "eV over the neutral passivated site alone and H₂ in the gas": {"start": {"HSE06": 0.54, "HISS": 0.46, "r²SCAN": 0.57, "r²SCAN+rVV10": 0.48, "RPBE": 1.17}, "top": {"HSE06": 2.04, "HISS": 2.18, "r²SCAN": 2.07, "r²SCAN+rVV10": 1.95, "RPBE": 2.48}, "end": {"HSE06": 0.53, "HISS": 0.45, "r²SCAN": 0.56, "r²SCAN+rVV10": 0.47, "RPBE": 1.17}}, "agreement_of_the_functionals": {"spread_of_the_barrier": "0.42 eV, or 28% of HSE06's barrier", "all_give_the_reaction_energy_one_sign": true}, "paths": {"HSE06": {"distance_along_it_angstrom": [0.0, 0.75, 1.6, 2.55, 3.6, 4.49, 5.45], "uncorrected_energy_eV": [0.0, 0.13, 1.5, 1.12, 0.01, 0.24, -0.01], "lengths_angstrom": {"C5–H286": [1.09, 1.1, 1.63, 2.04, 2.64, 2.72, 2.58], "C5–H287": [2.66, 2.28, 2.04, 1.32, 1.09, 1.09, 1.09], "Al188–H287": [1.94, 2.35, 2.48, 2.87, 3.18, 3.22, 3.16], "H286–H288": [2.23, 2.23, 2.09, 1.8, 1.79, 0.82, 0.75], "H287–H288": [0.75, 0.74, 0.77, 1.21, 2.08, 1.91, 2.17]}}, "r²SCAN": {"distance_along_it_angstrom": [0.0, 0.83, 1.63, 2.63, 3.67, 4.69, 5.49], "uncorrected_energy_eV": [0.0, 0.18, 1.5, 0.82, 0.12, 0.08, -0.01], "lengths_angstrom": {"C5–H286": [1.09, 1.1, 1.66, 2.06, 2.72, 2.71, 2.58], "C5–H287": [2.66, 2.22, 2.03, 1.2, 1.09, 1.09, 1.09], "Al188–H287": [1.94, 2.39, 2.49, 2.91, 3.17, 3.2, 3.16], "H286–H288": [2.2, 2.22, 2.06, 1.82, 1.77, 0.77, 0.75], "H287–H288": [0.75, 0.74, 0.77, 1.42, 2.09, 1.97, 2.15]}}}, "hydrogen's_vibrations_in_r²SCAN": {"moving_atoms_with_all_others_held": ["H286", "H287", "H288"], "harmonic_modes_per_cm": {"start": [376, 431, 591, 829, 876, 930, 1115, 2991, 4203], "top": ["509i", 481, 569, 722, 910, 1052, 1115, 1614, 3799], "end": [384, 564, 595, 811, 862, 912, 1009, 2983, 4241]}, "zero_point_energy_to_add_eV": {"barrier": {"H": -0.129, "D": -0.091}, "reverse_barrier": {"H": -0.13, "D": -0.092}, "reaction_energy": {"H": 0.001, "D": 0.001}}}, "rates": {"about": "Estimates as (kT/h) exp(−barrier/kT), with any zero-point term above, and with no entropy or tunnelling. They are for atoms that already lie as at that end, so the supply of a reactant isn't in them. A barrier under 0.15 eV has none, nor has a path with no top between its ends, or an end that is held or that lies over a dip. The isotope ratio is from the harmonic partition functions of the modes above. An error of 0.1 eV is a factor of 18 at 125 °C, and of 6 at 400 °C.", "forward at 125 °C": {"log10_per_second": {"HSE06": -4.6, "HISS": -7.2, "r²SCAN": -4.6, "r²SCAN+rVV10": -4.2, "RPBE": -1.9}, "spread_in_decades": 5.3, "rate_over_that_with_D_for_every_moving_H": 3.6}, "forward at 400 °C": {"log10_per_second": {"HSE06": 2.8, "HISS": 1.2, "r²SCAN": 2.8, "r²SCAN+rVV10": 3.0, "RPBE": 4.4}, "spread_in_decades": 3.2, "rate_over_that_with_D_for_every_moving_H": 2.3}, "reverse at 125 °C": {"log10_per_second": {"HSE06": -4.5, "HISS": -7.5, "r²SCAN": -4.5, "r²SCAN+rVV10": -4.2, "RPBE": -1.9}, "spread_in_decades": 5.6, "rate_over_that_with_D_for_every_moving_H": 3.6}, "reverse at 400 °C": {"log10_per_second": {"HSE06": 2.8, "HISS": 1.1, "r²SCAN": 2.8, "r²SCAN+rVV10": 3.0, "RPBE": 4.4}, "spread_in_decades": 3.3, "rate_over_that_with_D_for_every_moving_H": 2.3}}, "electrons_in_HSE06": {"gap of 4H-SiC, eV": 3.13, "start": {"iao_charges": {"H286": 0.17, "H287": 0.1, "H288": 0.01, "C5": -0.97}}, "top": {"iao_charges": {"H286": 0.3, "H287": 0.11, "H288": -0.05, "C5": -1.1}, "localised orbitals over the valence edge of 4H-SiC": [{"eV": -0.22, "spin": "both", "filling": 1.0, "largest_shares": {"C5": 0.16, "C37": 0.05, "H286": 0.05, "C36": 0.04}}]}, "end": {"iao_charges": {"H286": 0.01, "H287": 0.17, "H288": 0.08, "C5": -0.97}}}, "ends_in_HSE06": {"start": [{"atom": "H286", "bonds_angstrom": {"C5": 1.09}}, {"atom": "H287", "bonds_angstrom": {"H288": 0.753, "Al188": 1.935}, "bond_angles_degrees": [84.8]}, {"atom": "H288", "bonds_angstrom": {"H287": 0.753}}, {"atom": "C5", "bonds_angstrom": {"H286": 1.09, "Si17": 1.854, "Si22": 1.874, "Si21": 1.875}, "bond_angles_degrees": [104.6, 107.4, 109.1, 109.7, 111.7, 113.9]}], "end": [{"atom": "H286", "bonds_angstrom": {"H288": 0.75}}, {"atom": "H287", "bonds_angstrom": {"C5": 1.091}}, {"atom": "H288", "bonds_angstrom": {"H286": 0.75}}, {"atom": "C5", "bonds_angstrom": {"H287": 1.091, "Si17": 1.853, "Si22": 1.873, "Si21": 1.877}, "bond_angles_degrees": [104.9, 105.9, 109.9, 110.3, 111.6, 113.8]}]}, "near_atoms_in_HSE06_angstrom": {"start": {"H288": [-0.03, 0.05, -0.23], "H287": [-0.43, 0.63, 0.04], "H286": [-0.49, 1.32, 1.54], "O237": [-1.09, -1.66, -0.63], "Al188": [0.17, 1.56, -1.55], "Al244": [0.16, -2.18, 0.56], "O259": [1.71, -1.36, -0.02], "O283": [-0.98, 2.46, -0.52], "Al245": [2.44, 0.32, 0.35], "O216": [1.65, 1.83, -0.31], "O247": [-1.24, 0.56, -2.45], "C5": [-0.4, 1.28, 2.62], "Al222": [-1.13, -1.24, -2.34], "O219": [1.56, 0.2, -2.46], "O171": [-2.57, -0.62, 1.18], "Si21": [0.9, 0.01, 3.08], "C8": [-2.56, -0.86, 2.66], "Si17": [-2.07, 0.83, 3.3], "Al214": [-1.76, 3.52, 0.57], "O167": [-3.13, 2.24, 1.14], "Si22": [0.03, 3.04, 3.13], "C36": [0.89, 0.05, 5.01], "C37": [0.03, 3.03, 5.03]}, "top, those over 0.1 Å from the start": {"H288": [0.0, 0.0, 0.0], "H287": [-0.08, 0.32, 0.69], "H286": [-0.63, 1.77, 0.91], "Al188": [0.22, 1.49, -1.47], "O283": [-0.86, 2.25, -0.12], "C5": [-0.41, 1.3, 2.45]}, "end, those over 0.1 Å from the start": {"H288": [-0.43, 0.04, -0.2], "H287": [-0.53, 1.33, 1.54], "H286": [-0.05, 0.57, 0.17]}}, "other_routes_in_r²SCAN": ["Its top lies 0.73 eV over the given one's, and in it H287–H288 doesn't change as named, C5–Si22 also forms and C5–H287 doesn't change as named."], "run_times": ["r²SCAN relaxation in our DFT code (285 atoms): 49 s on 16 vCPUs (AMD EPYC).", "r²SCAN single point with a search for lower states in our DFT code, 4 runs (285 to 287 atoms): 80 to 224 s each on 16 vCPUs (AMD EPYC, Intel Xeon).", "sketches of the reaction's routes from a model of springs: 3 s on 2 vCPUs (AMD EPYC).", "searches for saddles and their ends with a learned potential, and not DFT (287 atoms): 22 s on one shared H100.", "r²SCAN single point in our DFT code, 2 runs (287 atoms): 37 to 74 s each on 16 vCPUs (Intel Xeon).", "r²SCAN relaxation of a reaction's end in our DFT code, 6 runs (287 atoms): 77 to 222 s each on 16 vCPUs (AMD EPYC, Intel Xeon).", "search of the reaction's routes with the learned potential PET-MAD (287 atoms): 1,287 s on 16 vCPUs (AMD EPYC).", "r²SCAN elastic band in our DFT code, 3 runs (287 atoms): 612 to 2,435 s each on 16 vCPUs (AMD EPYC, Intel Xeon).", "HSE06 relaxation in our DFT code (285 atoms): 221 s on 16 vCPUs (AMD EPYC).", "HSE06 single point with a search for lower states in our DFT code (285 atoms): 33 s on one H200.", "HSE06 relaxation of a reaction's end in our DFT code, 2 runs (287 atoms): 337 to 434 s each on 16 vCPUs (Intel Xeon, Intel Xeon 6975P-C).", "HSE06 elastic band in our DFT code (287 atoms): 2,368 s on 32 vCPUs (AMD EPYC).", "HSE06 single point with a search for lower states in our DFT code, 3 runs (287 atoms): 29 s each on one H100.", "HISS single point with a search for lower states in our DFT code, 3 runs (287 atoms): 43 to 47 s each on one H100.", "HISS single point with a search for lower states in our DFT code (285 atoms): 75 s on one H200.", "RPBE single point with a search for lower states in our DFT code, 4 runs (285 to 287 atoms): 59 to 356 s each on 16 vCPUs (AMD EPYC, Intel Xeon).", "r²SCAN+rVV10 single point with a search for lower states in our DFT code, 4 runs (285 to 287 atoms): 79 to 364 s each on 16 vCPUs (AMD EPYC, Intel Xeon).", "r²SCAN displacements of hydrogen in our DFT code, 3 runs (287 atoms): 488 to 1,071 s each on 16 vCPUs (Intel Xeon)."]}